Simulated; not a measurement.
{"formula": "CaLa2PdPt2Sn3", "space_group": "Amm2", "property": "electric field gradients and quadrupole couplings", "method": {"name": "r²SCAN", "program": "our DFT code", "known_error": "These runs use's own PAW data, which differ from the ground state's."}, "notes": ["The gradients are for atoms at rest. Vzz is the tensor's principal value of largest size. A coupling is the size of eQVzz/h, for the isotope's tabulated quadrupole moment Q (Stone, IAEA, INDC(NDS)-0833, 2021). A site's number counts its element's sites in the structure's order.", "Spin–orbit coupling is left out, which can move the gradients at and beside Pt and Sn. In our tests it moved some heavy elements' by next to nothing, and Bi's in Bi₂Se₃ by over half.", "We haven't compared a gradient at Pt with measurement, so the known error doesn't cover it."], "structure": {"cell": {"a": 4.194, "b": 13.211, "c": 7.578}, "sites": [["Ca", "2a", 0, 0, 0], ["La", "4d", 0, 0.2088, 0.3793], ["Pd", "2a", 0, 0, 0.5893], ["Pt", "4e", 0.5, 0.1685, 0.0931], ["Sn", "2b", 0.5, 0, 0.3332], ["Sn", "4e", 0.5, 0.121, 0.7185]], "relaxed_in": "r²SCAN", "starting_structure": "a calculated one from the Open Quantum Materials Database"}, "values": {"sites": {"Ca": {"Vzz_1e21_V_per_m2": 0.77, "asymmetry": 0.35, "isotope": "43Ca", "quadrupole_coupling_size_MHz": 0.755, "highest_NQR_line_MHz": 0.16}, "La": {"Vzz_1e21_V_per_m2": -7.9, "asymmetry": 0.34, "isotope": "139La", "quadrupole_coupling_size_MHz": 39.4, "highest_NQR_line_MHz": 8.34}, "Pd": {"Vzz_1e21_V_per_m2": 1.2, "asymmetry": 0.26, "isotope": "105Pd", "quadrupole_coupling_size_MHz": 19.2, "highest_NQR_line_MHz": 5.69}, "Pt": {"Vzz_1e21_V_per_m2": 42.7, "asymmetry": 0.09, "Vzz_axis": "along a"}, "Sn1": {"Vzz_1e21_V_per_m2": 13.0, "asymmetry": 0.29}, "Sn2": {"Vzz_1e21_V_per_m2": 9.9, "asymmetry": 0.67}}}, "ground_state": {"method": "r²SCAN", "program": "our DFT code", "energy_above_hull_meV_per_atom": 7, "magnetic_order": "none"}, "notes_on_the_results": {"notes": ["By Löwdin's projections in our DFT code, Pt's d orbitals hold 9.06 electrons, and dxy + dx²−y² − (dxz + dyz)/2 − dz² is +0.02, with z along the axis of Vzz. These counts move charge from anions to cations, so they compare only between sites with like neighbours, and to about 0.03 electron. A positive imbalance makes Vzz more positive, but uneven p orbitals, which aren't counted, often outweigh it.", "The gradient at Pd and Pt is what is left of large parts that cancel. In our repeats of gradients over 0.3 × 10²¹ V/m² that passed our other checks, our DFT code's and VASP's sizes differed by over a quarter at 3 of 36 sites of Pd.", "At Ca, La, Pd, Sn1 and Sn2, a coarser mesh of k-points may change the gradient by up to a quarter, or by 0.04 × 10²¹ V/m² where it is small."]}, "run_times": {"this_property": ["Our DFT code, r²SCAN single point with electric field gradients (9 atoms, 1,920 k-points): 74 s on 16 vCPUs (Intel Xeon).", "Our DFT code, r²SCAN single point with electric field gradients on a coarser k-mesh as a check (9 atoms, 960 k-points): 93 s on 4 vCPUs (Intel Xeon).", "Our DFT code, r²SCAN single point (9 atoms, 480 k-points): 73 s on 4 vCPUs (AMD EPYC).", "Together these used 31 vCPU-minutes."]}}